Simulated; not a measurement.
{"subject": "Diffusion of one Mn adatom at an A step (with a square microfacet) of Re(0001)", "series": ["Adatoms at an A step (with a square microfacet) of Re(0001), in which the adatom changes", "Mn adatoms at an A step (with a square microfacet) of metals' close-packed faces, in which the substrate's metal changes"], "substrate": "The cell has Re₁₀₈ and one adatom, in 8.25 × 19.58 Å at 90°, and is 24.9 Å high. It was cut from the hcp crystal (a = 2.752 Å in r²SCAN+rVV10, and r²SCAN+rVV10's c/a of 1.618), with close-packed rows along x, and its lowest 54 atoms are held. The slab is the vicinal (1 0 -1 8) face, whose straight steps have no kinks and lie only four or five rows apart. The clean slab was relaxed in each semilocal method, also from one random shake, which found nothing lower by over 0.02 eV. No other reconstruction was tried, whatever the real face does.", "method": {"r²SCAN+rVV10": "Plane-wave PAW in the DFT code, with a cutoff of 510 eV (the middle of a smooth one), 4 × 2 k-points shifted off Γ, Gaussian smearing of 0.15 eV extrapolated to zero, and a dipole correction. Spin is collinear, with a free moment. Each site and saddle is converged to 0.03 eV/Å on DFT's own forces, and each saddle's DFT curvature along its path is negative or nearly zero, unless a doubt says otherwise. Forces had an SCF tolerance of 1e-6 eV an atom, which is looser than the default. Each energy had the default, and the program's search for lower electronic states.", "PBEsol": "Converged in the same way at its own lattice constant (-0.0%), with a cutoff of 420 eV. It had a search of its own, from r²SCAN+rVV10's paths.", "RPBE": "Converged in the same way at its own lattice constant (+1.2%), with a cutoff of 420 eV. It had a search of its own, from r²SCAN+rVV10's paths. Its search took in a site that another search had found, and that proved lower in this method.", "search": "The learned potential PET-OMat-S v1.0.0, corrected to this case's 50 r²SCAN+rVV10 points, proposed the structures. From 17 unlike places it found 7 sites and traced 4 paths between sites, and 3 exchanges with one surface atom, of which DFT followed the lowest if it came within about 0.6 eV of the hops. Every energy here is DFT's, but which sites a saddle joins, and the stability of each point in other directions, rest on that corrected potential.", "left_out": "The energies have no zero-point or thermal part, and no spin–orbit coupling. The cell is neutral, and the surface has no defects but those named."}, "known_errors": ["Against 5 measured barriers along steps, r²SCAN+rVV10's median error is 35% (0.27 eV), and against 10 measured Ehrlich–Schwoebel barriers it is 0.15 eV (120% of their mean size), with 0.68 eV the worst. PBEsol's are 39% and 136%, and RPBE's 30% and 98%. Always guessing the median measured value would err by 18% and 0.05 eV (44%), so both miss our marks. It was noticed afterwards that one measured descent probably counts from a trap at the step's brink. Counted so, r²SCAN+rVV10's median error falls to 0.10 eV (85%), which still misses. Real steps have kinks, at which descent can be easier. On flat faces, mostly of metals, r²SCAN+rVV10's barriers have a median error of 26% against 87 measurements, which misses our mark of 20%.", "Against 26 measured adsorption energies of metal atoms, nearly all on metals, r²SCAN+rVV10's median error is 26% (0.53 eV; always guessing the measured median gives 15%), and it binds too strongly in 21. That misses our mark of 10%.", "A harder search from other starts, begun on another potential, was made for 7 random cases of this sort (1 slower one had not ended, and may do worse). It changed none of 27 barriers by over 0.03 eV, and 1 more had a value in only one of the searches. Rearranged structures are only met by chance, and it met one over 0.1 eV below the usual search's lowest in none of those cases.", "In 4 random cases at steps, one more layer with a finer k-mesh and more vacuum changed barriers by a mean of 0.02 eV (4% of their mean size) and at most 0.05 eV, and adsorption energies by a mean of 0.01 eV (1% or less of their mean size) and at most 0.01 eV. It changed one case's Ehrlich–Schwoebel barriers by more, from +0.09 to -0.06 eV by a hop, and from -0.07 to -0.16 by exchange. Wider terraces weren't tried. "], "meanings": "An adsorption energy is from the clean slab and the free atom, and is negative where the atom binds. The terrace's hop runs along the step, between the first and second rows behind the edge's own. A barrier for descending counts from the lowest site at the brink, or from the terrace's if the brink has none. An Ehrlich–Schwoebel barrier is the descent's saddle less that of the terrace's hop. In an exchange the adatom takes the place of an atom of the edge, and pushes it out to the step's foot. Exchange on the terrace and along the foot isn't covered, though on some (100) faces it is the terrace's easier move.", "energies_eV": {"barrier for hopping on the terrace": {"r²SCAN+rVV10": 0.049, "PBEsol": 0.148, "RPBE": 0.079}, "barrier for hopping along the step's foot": {"r²SCAN+rVV10": 0.419, "PBEsol": 0.591, "RPBE": 0.457}, "barrier for descending by a hop": {"r²SCAN+rVV10": 0.394, "PBEsol": 0.492, "RPBE": 0.306}, "Ehrlich–Schwoebel barrier, by a hop": {"r²SCAN+rVV10": 0.433, "PBEsol": 0.474, "RPBE": 0.36}, "barrier for descending by exchange": {"r²SCAN+rVV10": 0.847, "PBEsol": 0.671, "RPBE": 0.747}, "Ehrlich–Schwoebel barrier, by exchange": {"r²SCAN+rVV10": 0.886, "PBEsol": 0.653, "RPBE": 0.801}, "energy at the step's foot, from the terrace": {"PBEsol": -0.96, "RPBE": -0.779}, "adsorption energy at the step's foot": {"r²SCAN+rVV10": -4.172, "PBEsol": -4.717, "RPBE": -3.625}}, "agreement_between_methods": ["The barrier for hopping along the step's foot spans 0.172 eV among these 3 methods, or 35% of their mean size.", "The adsorption energy at the step's foot spans 1.092 eV among these 3 methods, or 26% of their mean size.", "Of descent by a hop and descent by exchange, descent by a hop is lower in r²SCAN+rVV10, PBEsol and RPBE.", "They agree on the sign of each energy that more than one of them gives."], "rates_per_second": {"about": "At 25, 100, 250 and 400 °C, for crossing one copy of that saddle from the site that its barrier counts from, by transition-state theory with no tunnelling or recrossing. Every method takes r²SCAN+rVV10's prefactors, which treat the adatom alone, on a held slab, as a quantum harmonic oscillator. The prefactors haven't been checked against measurements, and an error of 0.1 eV in a barrier changes a rate 49-fold at 25 °C and 5.6-fold at 400 °C.", "hopping on the terrace": {"prefactor": "1.4e12, 1.4e12, 1.4e12, 1.4e12 (from vibrations of 2.0, 2.4 and 5.8 THz at the site, and 3.4 and 5.9 THz across the saddle)", "note": "The barrier is under 3 kT from 25 °C in r²SCAN+rVV10, and from 100 °C in RPBE, and from 400 °C in PBEsol. The motion is then no longer by separate hops, and the rate is only a scale.", "r²SCAN+rVV10": "2.1e11, 3.1e11, 4.8e11, 6.1e11", "PBEsol": "4.5e9, 1.4e10, 5.3e10, 1.1e11", "RPBE": "6.5e10, 1.2e11, 2.5e11, 3.6e11", "fastest_over_slowest": "47, 22, 9, 5.5"}, "hopping along the step's foot": {"prefactor": "3.5e12, 3.5e12, 3.5e12, 3.5e12 (from vibrations of 3.5, 3.7 and 5.0 THz at the site, and 3.2 and 5.7 THz across the saddle)", "r²SCAN+rVV10": "2.9e5, 7.7e6, 3.2e8, 2.6e9", "PBEsol": "3.6e2, 3.7e4, 7.1e6, 1.3e8", "RPBE": "6.6e4, 2.4e6, 1.4e8, 1.3e9", "fastest_over_slowest": "8.1e2, 2.1e2, 45, 19"}, "descending by a hop": {"prefactor": "1.2e12, 1.2e12, 1.2e12, 1.2e12 (from vibrations of 1.5, 2.6 and 5.7 THz at the site, and 3.2 and 5.4 THz across the saddle)", "r²SCAN+rVV10": "2.7e5, 5.9e6, 2.0e8, 1.4e9", "PBEsol": "6.0e3, 2.8e5, 2.3e7, 2.6e8", "RPBE": "8.4e6, 9.2e7, 1.4e9, 6.4e9", "fastest_over_slowest": "1.4e3, 3.3e2, 62, 25"}, "descending by exchange": {"prefactor": "1.4e12, 1.4e12, 1.4e12, 1.4e12 (assumed to be that for hopping on the terrace, so these rates may be tenfold off or more)", "r²SCAN+rVV10": "6.8e-3, 5.1e0, 9.8e3, 6.5e5", "PBEsol": "6.4e0, 1.2e3, 4.9e5, 1.3e7", "RPBE": "3.3e-1, 1.2e2, 9.0e4, 3.6e6", "fastest_over_slowest": "9.4e2, 2.4e2, 50, 21"}}, "sites_and_saddles_in_r²SCAN+rVV10": {"terrace site": {"nearest_neighbours_A": "1 Re at 2.59, 2 Re at 2.65", "distance_beyond_the_edge's_row_A": -3.83, "height_over_the_edge's_row_A": 2.18, "most_displaced_atom_of_the_slab": "Re, by 0.08 Å", "adatom's_Bader_charge_e": 0.51, "adatom's_Hirshfeld_moment_muB": 4.5, "cell's_moment_muB": 4.5, "change_in_the_work_function_eV": -0.38, "atoms_around_the_adatom_A": "Mn 0.00 0.00 0.00; Re 0.00 1.98 -1.68; Re -1.41 -0.42 -2.20; Re 1.41 -0.42 -2.20; Re -2.74 1.92 -1.72; Re 2.75 1.92 -1.72; Re 0.00 -2.70 -2.79"}, "saddle on the terrace": {"energy_over_the_terrace_site_eV": 0.049, "nearest_neighbours_A": "1 Re at 2.52, 1 Re at 2.54", "distance_beyond_the_edge's_row_A": -3.44, "height_over_the_edge's_row_A": 2.19, "most_displaced_atom_of_the_slab": "Re, by 0.09 Å", "adatom's_Bader_charge_e": 0.5, "adatom's_Hirshfeld_moment_muB": 4.45, "cell's_moment_muB": 4.19, "change_in_the_work_function_eV": -0.38, "adatom's_rough_share_of_the_motion_along_the_path": 0.98, "atoms_around_the_adatom_A": "Mn 0.00 0.00 0.00; Re -0.77 1.61 -1.78; Re 0.68 -0.82 -2.31; Re 2.00 1.52 -1.78; Re -2.09 -0.76 -2.29; Re 0.63 3.85 -1.36; Re 3.40 -0.77 -2.32"}, "site at the brink": {"energy_over_the_terrace_site_eV": 0.088, "nearest_neighbours_A": "2 Re at 2.61, 1 Re at 2.71", "distance_beyond_the_edge's_row_A": -1.62, "height_over_the_edge's_row_A": 2.17, "most_displaced_atom_of_the_slab": "Re, by 0.06 Å", "adatom's_Bader_charge_e": 0.49, "adatom's_Hirshfeld_moment_muB": 4.55, "cell's_moment_muB": 4.59, "change_in_the_work_function_eV": -0.34, "atoms_around_the_adatom_A": "Mn 0.00 0.00 0.00; Re 1.42 -0.26 -2.18; Re -1.42 -0.26 -2.18; Re 0.00 2.10 -1.71; Re 0.00 -2.53 -2.70; Re 2.72 2.07 -1.74; Re -2.72 2.07 -1.74"}, "saddle of the descent by a hop": {"energy_over_the_terrace_site_eV": 0.482, "nearest_neighbours_A": "1 Re at 2.56, 1 Re at 2.57", "distance_beyond_the_edge's_row_A": 0.71, "height_over_the_edge's_row_A": 2.06, "most_displaced_atom_of_the_slab": "Re, by 0.09 Å", "adatom's_Bader_charge_e": 0.39, "adatom's_Hirshfeld_moment_muB": 4.56, "cell's_moment_muB": 3.81, "change_in_the_work_function_eV": -0.32, "adatom's_rough_share_of_the_motion_along_the_path": 0.98, "atoms_around_the_adatom_A": "Mn 0.00 0.00 0.00; Re 1.41 -0.28 -2.12; Re -1.43 -0.27 -2.12; Re -0.01 -2.53 -2.61; Re -0.01 -0.51 -4.31; Re 1.37 1.83 -3.71; Re -1.40 1.83 -3.72"}, "saddle of the descent by exchange": {"energy_over_the_terrace_site_eV": 0.935, "nearest_neighbours_A": "1 Re at 2.58, 1 Re at 2.62, 1 Re at 2.63, 1 Re at 2.75", "distance_beyond_the_edge's_row_A": -0.56, "height_over_the_edge's_row_A": 1.33, "most_displaced_atom_of_the_slab": "Re, by 1.61 Å, with its neighbours 1 Re at 2.43, 1 Re at 2.44, 2 Re at 2.58, 1 Mn at 2.58 Å", "adatom's_Bader_charge_e": 0.41, "adatom's_Hirshfeld_moment_muB": 4.14, "cell's_moment_muB": 3.72, "change_in_the_work_function_eV": -0.06, "adatom's_rough_share_of_the_motion_along_the_path": 0.23, "atoms_around_the_adatom_A": "Mn 0.00 0.00 0.00; Re 1.18 2.01 -1.11; Re -1.34 -1.60 -1.58; Re 1.50 -1.47 -1.59; Re -2.38 0.75 -1.15; Re 3.27 0.75 -1.11; Re 1.45 0.55 -3.21; Re -1.28 0.52 -3.32; Re -0.14 2.99 -2.90"}, "site at the step's foot": {"nearest_neighbours_A": "2 Re at 2.67, 2 Re at 2.71, 1 Re at 2.83", "distance_beyond_the_edge's_row_A": 2.3, "height_over_the_edge's_row_A": 0.17, "most_displaced_atom_of_the_slab": "Re, by 0.06 Å", "adatom's_Bader_charge_e": 0.53, "adatom's_Hirshfeld_moment_muB": 4.17, "cell's_moment_muB": 3.42, "change_in_the_work_function_eV": -0.12, "atoms_around_the_adatom_A": "Mn 0.00 0.00 0.00; Re 1.44 -0.15 -2.24; Re -1.44 -0.15 -2.24; Re 1.38 -2.24 -0.65; Re -1.39 -2.24 -0.65; Re 0.00 2.16 -1.83; Re 0.00 -2.49 -2.84; Re 2.74 2.18 -1.87; Re -2.75 2.18 -1.87"}, "saddle along the step's foot": {"energy_over_the_terrace_site_eV": -0.439, "nearest_neighbours_A": "1 Re at 2.50, 1 Re at 2.71, 1 Re at 2.91, 1 Re at 2.92", "distance_beyond_the_edge's_row_A": 2.68, "height_over_the_edge's_row_A": 0.11, "most_displaced_atom_of_the_slab": "Re, by 0.18 Å", "adatom's_Bader_charge_e": 0.57, "adatom's_Hirshfeld_moment_muB": 4.33, "cell's_moment_muB": 3.87, "change_in_the_work_function_eV": -0.17, "adatom's_rough_share_of_the_motion_along_the_path": 0.97, "atoms_around_the_adatom_A": "Mn 0.00 0.00 0.00; Re -0.01 -0.56 -2.44; Re -0.01 -2.62 -0.68; Re 1.37 1.78 -1.85; Re -1.39 1.78 -1.85; Re 2.75 -0.51 -2.25; Re -2.77 -0.51 -2.25; Re 2.72 -2.57 -0.70; Re -2.74 -2.57 -0.70"}}, "clean_surface": {"work_function_eV": {"r²SCAN+rVV10": 4.76, "PBEsol": 4.76, "RPBE": 4.5}}, "free_atom": {"moment_muB": {"r²SCAN+rVV10": 5.0, "PBEsol": 5.0, "RPBE": 5.0}}, "notes_on_the_results": {"doubts": ["The methods give the adatom unlike spins at its lowest site, with 4.2 μB in r²SCAN+rVV10, 3.0 μB in PBEsol and 3.7 μB in RPBE."]}, "run_times": ["r²SCAN+rVV10 relaxation of a bulk metal in the DFT code (2 atoms): 15 s on 8 vCPUs (AMD EPYC).", "r²SCAN+rVV10 relaxation of a clean slab (108 atoms): 1,430 s on 16 vCPUs (Intel Xeon).", "search for sites and paths on the learned potential PET-OMat-S v1.0.0 (109 atoms): 305 s on 8 vCPUs (AMD EPYC).", "r²SCAN+rVV10 single points that steer the search in the DFT code, 9 runs (109 atoms): 23 to 27 s each on one H100.", "search for sites and paths on the learned potential PET-OMat-S v1.0.0, corrected to the DFT points so far, 11 runs (109 atoms): 196 to 809 s each on 8 vCPUs (AMD EPYC, Intel Xeon).", "r²SCAN+rVV10 points that settle a minimum, and its search for lower states, in the DFT code, 4 runs (109 atoms): 61 to 95 s each on one H100.", "r²SCAN+rVV10 points that settle a saddle, and its search for lower states, in the DFT code, 4 runs (109 atoms): 85 to 149 s each on one H100.", "r²SCAN+rVV10 single point of a clean slab, with the search for lower states, in the DFT code (108 atoms): 1,599 s on 16 vCPUs (AMD EPYC).", "r²SCAN+rVV10 states of a free atom in the DFT code (1 atoms): 39 s on 8 vCPUs (AMD EPYC).", "r²SCAN+rVV10 single points for the adatom's vibrations in the DFT code, 6 runs (109 atoms): 62 to 70 s each on one H100.", "PBEsol relaxation of a bulk metal in the DFT code (2 atoms): 9 s on 8 vCPUs (AMD EPYC).", "PBEsol relaxation of a clean slab, 2 runs (108 atoms): 100 to 880 s each on 16 vCPUs (Intel Xeon 6975P-C).", "PBEsol single point of a clean slab, with the search for lower states, in the DFT code (108 atoms): 758 s on 16 vCPUs (Intel Xeon).", "PBEsol states of a free atom in the DFT code (1 atoms): 10 s on 8 vCPUs (AMD EPYC).", "PBEsol points that settle a minimum, and its search for lower states, in the DFT code, 5 runs (109 atoms): 43 to 78 s each on one H100.", "PBEsol points that settle a saddle, and its search for lower states, in the DFT code, 4 runs (109 atoms): 61 to 76 s each on one H100.", "PBEsol single points that steer the search in the DFT code, 2 runs (109 atoms): 21 to 24 s each on one H100.", "RPBE relaxation of a bulk metal in the DFT code (2 atoms): 8 s on 8 vCPUs (AMD EPYC).", "RPBE relaxation of a clean slab, 2 runs (108 atoms): 94 to 1,008 s each on 16 vCPUs (Intel Xeon, Intel Xeon 6975P-C).", "RPBE single point of a clean slab, with the search for lower states, in the DFT code (108 atoms): 627 s on 16 vCPUs (Intel Xeon).", "RPBE states of a free atom in the DFT code (1 atoms): 13 s on 8 vCPUs (AMD EPYC).", "RPBE points that settle a minimum, and its search for lower states, in the DFT code, 7 runs (109 atoms): 45 to 73 s each on one H100.", "RPBE points that settle a saddle, and its search for lower states, in the DFT code, 4 runs (109 atoms): 53 to 83 s each on one H100.", "RPBE single points that steer the search in the DFT code, 2 runs (109 atoms): 18 to 19 s each on one H100."]}